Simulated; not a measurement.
{"subject": "A step of wet etching: the Si–Si bond of Si(SiH₃)(OH)₂–SiH₃, attacked in water by H₂O₂ with NH₃, as an oxidant, with 3 further water molecules", "context": "The cluster is a free molecule that stands for one site of silicon, with no lattice to hold it. The etchant is met in the SC-1 clean. Clusters and etchants are crossed systematically, so this needn't be a workable etch, and one step's rate isn't a film's etch rate.", "cluster_smiles": "O[Si:1](O)([SiH3])[SiH3:2]", "etchant_smiles": "[OH:3][OH:4].N", "numbered_atoms": "1 is the centre, 2 leaves it, and 3 or an atom like it attacks, and parts from 4. Protons on N, O, S and halogens are free to move, so the names are of the starting forms.", "total_charge": 0, "method": {"search": "A learned potential (OrbMol-v2), with a correction for the solvent that we fitted to DFT, searched at random for the complexes, intermediates and saddles, with protons passing directly or by way of the other molecules. It kept only paths on which the named etchant breaks the named bond, though a water may bind the centre too, and which leave the cluster's other bonds whole. So an attack by another of the molecules, on another bond or on a capping group may be faster. Most of that search ran on a quicker network that we taught to copy the potential, which then refined the lowest. All structures are closed shells, so no path by way of radicals, or of the solid's own electrons and holes, was searched.", "structures_and_vibrations": "B3LYP-D4 in PySCF, in a C-PCM continuum of water with SMD's radii (but at least 2 Å for metals), then converged the lowest candidates, followed each saddle downhill to both its ends by relaxations in short steps, and gave the vibrations, by differences of its forces. Its basis is def2-SVP on H to F, and def2-TZVP on heavier atoms without the main groups' f functions, with diffuse functions on N, chalcogens and halogens. Every structure, vibration and energy here is from DFT or beyond. ", "energies": "Final energies are single points by PySCF, in the def2-TZVPD basis with density fitting, in SMD's continuum of water at 25 °C, with SMD18's radii for Br and I and at least 2 Å for each metal. Elements past Kr have def2's scalar-relativistic core potentials, and there is no other relativity, no spin–orbit coupling and no counterpoise correction. The second continuum is C-PCM, with 1.2 times the van der Waals radii (1.32 Å for H, and at least 2.4 Å for metals) and no surface tensions. The values in a vacuum are on the same structures. There most ions with two or more negative charges don't bind their last electrons, which only the basis holds in. CCSD(T) is a composite estimate of its basis limit in a vacuum, with ωB97M-V's solvation energy added: Hartree–Fock in quadruple zeta, MP2's correlation extrapolated from triple and quadruple zeta (both by PySCF), and Psi4's DLPNO-CCSD(T) less its local MP2 in triple zeta, with its normal cut-offs, but for a tight one on pairs and looser ones on triples. The bases are jun-cc-pV(n+d)Z for H, B to F and Al to Cl, cc-pwCVnZ for the d block, and aug-cc-pwCVnZ less its highest diffuse shell for the heavier p block, with core potentials from Cu on. The d block's outer cores and the heavier p block's d shells are correlated, and other cores are frozen. On 14 small reactions of ours, the local approximation was 0.014 eV (0.6% of their mean size) from canonical CCSD(T) on average, and at most 0.04 eV (3%), and bound every complex a little too weakly.", "charges_and_bond_orders": "Charges, Wiberg's bond orders (both in intrinsic atomic orbitals) and frontier levels are ωB97M-V's in SMD. Atoms are numbered by their lines in that point's own structure, and angles are in degrees.", "free_energies": "A free energy adds to each method's energy the zero-point and thermal terms of a rigid rotor and harmonic oscillator, with Grimme's free-rotor entropy for soft modes, at 1 mol/L. Each state is the lowest arrangement that was found for it, with no symmetry number or entropy of conformers, so values are for one bond. Changes of conformer and of hydrogen bonds, the moves of protons away from an intermediate's centre or within the reactants' and products' complexes, and a metal's uptake of water are all taken to be fast.", "barriers_and_rates": "The barrier is the largest rise in free energy along the path, from the separate reactants, their complex, or any intermediate that is reached before that rise's top. B3LYP-D4, with estimated thermal terms, judges which minima off the path are so reached. But where such a minimum seemed deep enough to raise the barrier, and its way in lay within about 30 kJ/mol of that top, ωB97M-V at 25 °C settles it for all methods. Every method's barrier is along the path that is lowest by ωB97M-V, which needn't be its own lowest. Rates are Eyring's, with no tunnelling or recrossing. The continuum is that of pure water at 25 °C at every temperature, which is a rough stand-in for a hot or concentrated bath, and its own entropy is counted in the energy. Bringing molecules together costs a gas's entropy here, so a barrier from the separate reactants probably grows too fast with temperature, by roughly 15 kJ/mol in 100 K, and these rates give no reliable activation energy."}, "known_errors": "These calculations missed their check against measurements, in every method. On 31 measured rates of molecules in water, ωB97M-V's barriers are 13 kJ/mol (17%) off on average, which is over a hundredfold in rate. It orders 49 of 53 clearly different pairs of molecules' rates rightly, but its differences are about as far off as the measured ones are large. Against 19 etch rates of Si, Ge and their compounds, each taken as one site's barrier, it's 27 kJ/mol (30%) off, and orders only 16 of 21 clear pairs rightly, so it doesn't predict selectivities. Its 22 activation energies are 30 kJ/mol (51%) too low on average. No molecule tested an oxidation, fluoride's attack on Si, or any bond of Si or Ge but Si–O, and nothing tested HfO₂, ZrO₂, a low-k film or any III–V compound but AlN. For Si–Si and Si–H bonds, ωB97M-V's barriers are 4 kJ/mol (5%) off on average against five etch rates of silicon, in baths with no oxidant. In our oxidations by peroxides, ωB97M-V is on average 14 kJ/mol (about 12% of the barrier) above CCSD(T) at 100 highest saddles whose O–O is over 1.7 Å, by up to 49, but on average level with it at 292 shorter ones. So a barrier with a long O–O is probably too high, and its choice between two mechanisms with unlike O–O lengths is unreliable. The products' complex is the lowest oxidised form that was found, which may lie further steps beyond the last saddle. In our own tests, three new searches in place of the one, with an earlier and less thorough way of following them up, moved 102 barriers by 4 kJ/mol (6%) on average, 13 of them by over 10, and by at most 26. Converging and vibrating the structures again in a triple-zeta basis on every atom moved 21 smaller cases' barriers by 1.2 kJ/mol (1.4%) on average, and by at most 4. The forces leave out the grid's response. Adding it, on a finer grid, moved 34 structures' free energies by 0.3 kJ/mol on average (0.4% of a typical barrier), and by at most 3.", "separate_reactants": {"about": "The zero of every level is the cluster alone at 1 mol/L, and the etchant together with its waters at 1 mol/L, each in the continuum. That leaves out the coming together of NH₃ and H₂O₂ from a dilute bath, whose free energy is +3 kJ/mol by ωB97M-V at 1 mol/L, from three waters round each.", "cluster": {"centre": "Si2", "centre's_charge": 1.08, "centre's_neighbours": [{"atoms": "Si2–Si5", "group": "SiH₃, which leaves", "length_ang": 2.353, "bond_order": 0.93, "charge": 0.33}, {"atoms": "Si2–O1", "group": "OH", "length_ang": 1.664, "bond_order": 0.75, "charge": -0.91, "hydrogen_bonds_accepted": 0, "angle_from_the_leaving_atom": 111}, {"atoms": "Si2–O3", "group": "OH", "length_ang": 1.664, "bond_order": 0.75, "charge": -0.91, "hydrogen_bonds_accepted": 0, "angle_from_the_leaving_atom": 104}, {"atoms": "Si2–Si4", "group": "SiH₃", "length_ang": 2.353, "bond_order": 0.93, "charge": 0.33, "angle_from_the_leaving_atom": 115}], "highest_filled_eV": -9.265, "lowest_empty_eV": 0.773}, "etchant_with_its_waters": {"molecules": "H₂O₂ + NH₃ + 3 H₂O", "highest_filled_eV": -10.094}}, "mechanism": "oxidation in several steps", "lowest_path_found": [{"point": "the reactants' complex", "molecules": "Si₃H₇O₂⁻ + H₂O₂ + NH₄⁺ + 3 H₂O", "free_energy_at_25_C_kJ_per_mol": {"ωB97M-V": 17.2, "PBE0-D3(BJ)": 7.9, "r²SCAN-D4": 1.8, "LC-ωPBE-D3(BJ)": 13.9, "ωB97M-V in C-PCM": 20.0}, "energy_without_thermal_terms_by_ωB97M-V_kJ_per_mol": -49.2, "centre": "Si2", "centre's_charge": 1.08, "centre's_neighbours": [{"atoms": "Si2–Si5", "group": "SiH₃, which leaves", "length_ang": 2.369, "bond_order": 0.89, "charge": 0.26}, {"atoms": "Si2–O1", "group": "OH", "length_ang": 1.667, "bond_order": 0.74, "charge": -0.94, "hydrogen_bonds_accepted": 0, "angle_from_the_leaving_atom": 108}, {"atoms": "Si2–O3", "group": "O", "length_ang": 1.619, "bond_order": 0.87, "charge": -1.01, "hydrogen_bonds_accepted": 3, "angle_from_the_leaving_atom": 110}, {"atoms": "Si2–Si4", "group": "SiH₃", "length_ang": 2.363, "bond_order": 0.92, "charge": 0.3, "angle_from_the_leaving_atom": 111}]}, {"point": "saddle 1", "what": "Between the two ends of its descents, Si2–O7 forms.", "unstable_mode_per_cm": "76i", "that_mode_mostly_changes": ["Si2–O7"], "free_energy_at_25_C_kJ_per_mol": {"ωB97M-V": 50.4, "PBE0-D3(BJ)": 52.9, "r²SCAN-D4": 47.0, "LC-ωPBE-D3(BJ)": 54.4, "ωB97M-V in C-PCM": 54.6}, "energy_without_thermal_terms_by_ωB97M-V_kJ_per_mol": -23.1, "centre": "Si2", "centre's_charge": 1.07, "centre's_neighbours": [{"atoms": "Si2–Si5", "group": "SiH₃, which leaves", "length_ang": 2.353, "bond_order": 0.92, "charge": 0.32}, {"atoms": "Si2–O1", "group": "OH", "length_ang": 1.704, "bond_order": 0.67, "charge": -0.93, "hydrogen_bonds_accepted": 0, "angle_from_the_leaving_atom": 104}, {"atoms": "Si2–O3", "group": "OH", "length_ang": 1.686, "bond_order": 0.7, "charge": -0.88, "hydrogen_bonds_accepted": 1, "angle_from_the_leaving_atom": 113}, {"atoms": "Si2–Si4", "group": "SiH₃", "length_ang": 2.339, "bond_order": 0.93, "charge": 0.34, "angle_from_the_leaving_atom": 120}, {"atoms": "Si2–O7", "group": "O(O)", "length_ang": 2.374, "bond_order": 0.18, "charge": -0.54, "hydrogen_bonds_accepted": 2, "angle_from_the_leaving_atom": 83}]}, {"point": "intermediate 1", "what": "an adduct", "molecules": "Si₃H₉O₄⁻ + NH₄⁺ + 3 H₂O", "free_energy_at_25_C_kJ_per_mol": {"ωB97M-V": 24.7, "PBE0-D3(BJ)": 27.6, "r²SCAN-D4": 19.6, "LC-ωPBE-D3(BJ)": 30.4, "ωB97M-V in C-PCM": 25.5}, "energy_without_thermal_terms_by_ωB97M-V_kJ_per_mol": -45.5, "centre": "Si2", "centre's_charge": 1.1, "centre's_neighbours": [{"atoms": "Si2–Si5", "group": "SiH₃, which leaves", "length_ang": 2.382, "bond_order": 0.87, "charge": 0.29}, {"atoms": "Si2–O1", "group": "OH", "length_ang": 1.711, "bond_order": 0.66, "charge": -0.88, "hydrogen_bonds_accepted": 1, "angle_from_the_leaving_atom": 126}, {"atoms": "Si2–O3", "group": "OH", "length_ang": 1.78, "bond_order": 0.55, "charge": -0.9, "hydrogen_bonds_accepted": 1, "angle_from_the_leaving_atom": 88}, {"atoms": "Si2–Si4", "group": "SiH₃", "length_ang": 2.359, "bond_order": 0.9, "charge": 0.28, "angle_from_the_leaving_atom": 119}, {"atoms": "Si2–O6", "group": "O(O)", "length_ang": 1.875, "bond_order": 0.46, "charge": -0.54, "hydrogen_bonds_accepted": 1, "angle_from_the_leaving_atom": 83}]}, {"point": "saddle 2", "what": "Between the two ends of its descents, Si5–O6 forms, Si2–Si5 breaks, O6–O7 breaks and H12 moves from O1 to O7.", "unstable_mode_per_cm": "353i", "that_mode_mostly_changes": ["O6–O7", "Si5–O6"], "free_energy_at_25_C_kJ_per_mol": {"ωB97M-V": 43.6, "PBE0-D3(BJ)": 35.8, "r²SCAN-D4": 9.4, "LC-ωPBE-D3(BJ)": 62.1, "ωB97M-V in C-PCM": 43.4}, "energy_without_thermal_terms_by_ωB97M-V_kJ_per_mol": -23.5, "centre": "Si2", "centre's_charge": 1.22, "centre's_neighbours": [{"atoms": "Si2–Si5", "group": "SiH₃, which leaves", "length_ang": 2.477, "bond_order": 0.68, "charge": 0.25}, {"atoms": "Si2–O1", "group": "OH", "length_ang": 1.733, "bond_order": 0.59, "charge": -0.9, "hydrogen_bonds_accepted": 1, "angle_from_the_leaving_atom": 161}, {"atoms": "Si2–O3", "group": "OH", "length_ang": 1.714, "bond_order": 0.64, "charge": -0.88, "hydrogen_bonds_accepted": 1, "angle_from_the_leaving_atom": 89}, {"atoms": "Si2–Si4", "group": "SiH₃", "length_ang": 2.359, "bond_order": 0.87, "charge": 0.27, "angle_from_the_leaving_atom": 98}, {"atoms": "Si2–O6", "group": "O(O)", "length_ang": 1.742, "bond_order": 0.61, "charge": -0.55, "hydrogen_bonds_accepted": 1, "angle_from_the_leaving_atom": 72}], "other_changing_bonds": [{"atoms": "Si5–O6", "length_ang": 2.549, "bond_order": 0.14}, {"atoms": "O6–O7", "length_ang": 1.598, "bond_order": 0.83}]}, {"point": "the products' complex", "molecules": "Si₃H₇O₃⁻ + NH₄⁺ + 4 H₂O", "free_energy_at_25_C_kJ_per_mol": {"ωB97M-V": -531.5, "PBE0-D3(BJ)": -511.6, "r²SCAN-D4": -528.6, "LC-ωPBE-D3(BJ)": -523.1, "ωB97M-V in C-PCM": -528.1}, "energy_without_thermal_terms_by_ωB97M-V_kJ_per_mol": -600.7, "centre": "Si2", "centre's_charge": 1.5, "centre's_neighbours": [{"atoms": "Si2–Si5", "group": "SiH₃(O), which leaves", "length_ang": 3.164, "bond_order": 0, "charge": 1.03}, {"atoms": "Si2–O1", "group": "OH", "length_ang": 1.656, "bond_order": 0.75, "charge": -0.94, "hydrogen_bonds_accepted": 0}, {"atoms": "Si2–O3", "group": "O", "length_ang": 1.602, "bond_order": 0.91, "charge": -1.03, "hydrogen_bonds_accepted": 3}, {"atoms": "Si2–Si4", "group": "SiH₃", "length_ang": 2.347, "bond_order": 0.89, "charge": 0.27}, {"atoms": "Si2–O6", "group": "O(Si)", "length_ang": 1.662, "bond_order": 0.67, "charge": -1.02, "hydrogen_bonds_accepted": 0}]}], "barrier": {"at_25_C_kJ_per_mol": {"ωB97M-V": 50.4, "PBE0-D3(BJ)": 52.9, "r²SCAN-D4": 47.0, "LC-ωPBE-D3(BJ)": 62.1, "ωB97M-V in C-PCM": 54.6}, "range_over_the_methods_kJ_per_mol": 15.1, "that_range_as_percent_of_ωB97M-V's_barrier": 30, "by_ωB97M-V_it_runs": "from the separate reactants to saddle 1", "its_parts_by_ωB97M-V_kJ_per_mol": {"energy_in_a_vacuum": -30.7, "the_continuum": 7.6, "zero_point_energy": 13.9, "thermal_enthalpy": -3.0, "minus_T_times_entropy": 62.7}, "the_same_rise_by_the_structures'_B3LYP-D4_kJ_per_mol": 53.6}, "rates": [{"celsius": 25, "barrier_by_ωB97M-V_kJ_per_mol": 50.4, "log10_of_the_rate_per_second_with_1_mol_per_L_of_etchant_with_its_parts_together": {"ωB97M-V": 4.0, "PBE0-D3(BJ)": 3.5, "r²SCAN-D4": 4.6, "LC-ωPBE-D3(BJ)": 1.9, "ωB97M-V in C-PCM": 3.2}}, {"celsius": 80, "barrier_by_ωB97M-V_kJ_per_mol": 61.8, "log10_of_the_rate_per_second_with_1_mol_per_L_of_etchant_with_its_parts_together": {"ωB97M-V": 3.7, "PBE0-D3(BJ)": 3.4, "r²SCAN-D4": 4.2, "LC-ωPBE-D3(BJ)": 2.1, "ωB97M-V in C-PCM": 3.1}}], "net_reaction": {"about": "That bond's reaction with the neutral reagent, between separate molecules in the continuum with no explicit water, each at 1 mol/L but for water, which is pure. The path's own products may differ from these, as by taking up water. Against eight measured equilibria, ωB97M-V's net reactions are 28 kJ/mol (109%) too favourable for the four in which HF replaces a borate's OH, and 6 (47%) off on average for the rest.", "smiles": "OO + O[Si](O)([SiH3])[SiH3] >> O + O[Si](O)([SiH3])O[SiH3]", "free_energy_at_25_C_kJ_per_mol": {"ωB97M-V": -546.1, "PBE0-D3(BJ)": -519.1, "r²SCAN-D4": -534.9, "LC-ωPBE-D3(BJ)": -534.3, "CCSD(T)": -556.0, "ωB97M-V in C-PCM": -548.6}, "energy_without_thermal_terms_by_ωB97M-V_kJ_per_mol": -561.4}, "starts_in_the_search": 8889, "series": ["Si–SiH₃, with OH or SiH₃ on the centre, in which what changes is the number of SiH₃ groups on the centre", "Si(SiH₃)–SiH₃, with H or OH on the centre, in which what changes is the number of OH groups on the centre", "Si(SiH₃)–SiH₃, with OH or F on the centre, in which what changes is the number of F groups on the centre", "M(OH)₂ with two M′H₃ groups, one of which leaves, in which what changes is the elements M and M′", "Si(SiH₃)(OH)₂–SiH₃ with each etchant"], "structures_ang": {"the separate cluster": ["O -1.272 -1.494 0.429", "Si -0.250 -0.180 0.429", "O -0.117 0.490 1.946", "Si -1.259 1.321 -1.077", "Si 1.951 -0.820 -0.104", "H -1.014 -2.288 0.924", "H -0.899 0.903 2.347", "H -2.605 1.724 -0.587", "H -0.422 2.542 -1.217", "H -1.409 0.693 -2.417", "H 2.867 0.349 -0.034", "H 1.998 -1.378 -1.482", "H 2.433 -1.861 0.844"], "the reactants' complex": ["O 0.743 2.091 -0.247", "Si -0.636 1.155 -0.213", "O -0.430 -0.236 0.590", "Si -2.246 2.527 0.839", "Si -1.259 0.715 -2.456", "O 2.294 -1.803 -1.569", "O 2.995 -2.297 -0.409", "N -1.559 -0.874 2.857", "O 2.741 0.912 -1.652", "O -0.208 -2.380 -0.914", "O 2.039 -0.688 1.489", "H 1.499 1.708 -0.764", "H -1.415 -0.133 3.552", "H -2.467 3.804 0.103", "H -3.561 1.830 0.922", "H -1.845 2.876 2.233", "H -0.183 0.004 -3.205", "H -2.486 -0.128 -2.538", "H -1.547 1.976 -3.197", "H 1.340 -2.068 -1.386", "H 2.491 0.168 1.524", "H -1.096 -0.596 1.904", "H -2.568 -1.017 2.733", "H -1.144 -1.742 3.211", "H 2.721 1.168 -2.587", "H 2.559 -0.059 -1.650", "H -0.242 -3.167 -0.351", "H -0.341 -1.597 -0.294", "H 1.115 -0.479 1.161", "H 2.696 -1.669 0.315"], "saddle 1": ["O -0.880 2.997 -1.545", "Si -0.894 1.486 -0.757", "O 0.481 1.656 0.205", "Si -0.686 0.103 -2.632", "Si -2.895 1.526 0.480", "O -1.966 -1.509 0.133", "O -0.747 -0.724 0.099", "N 1.655 -1.925 -0.190", "O 2.889 0.626 -0.733", "O 2.077 -2.155 2.674", "O 0.247 -0.128 2.409", "H -0.918 3.780 -0.975", "H 0.488 1.156 1.049", "H 0.662 -0.525 -2.687", "H -0.885 0.806 -3.934", "H -1.691 -0.999 -2.603", "H -2.792 0.889 1.820", "H -4.020 0.884 -0.256", "H -3.302 2.946 0.704", "H -2.149 -1.668 -0.810", "H 2.058 1.079 -0.456", "H 1.948 -2.198 0.767", "H 2.234 -1.119 -0.501", "H 0.646 -1.590 -0.145", "H 1.758 -2.710 -0.838", "H 2.999 0.858 -1.667", "H 1.442 -1.399 2.716", "H 2.923 -1.792 2.978", "H -0.277 -0.465 1.613", "H -0.407 0.115 3.082"], "intermediate 1": ["O 0.768 0.725 -1.230", "Si 0.392 1.173 0.378", "O -1.139 1.913 -0.146", "Si 1.363 3.197 1.103", "Si -0.868 -0.131 1.924", "O 1.812 0.130 1.022", "O 3.073 0.318 0.297", "N -1.138 -1.122 -2.194", "O -0.483 -3.420 -0.691", "O 1.634 -2.567 0.806", "O -3.233 0.377 -0.949", "H 1.671 0.377 -1.312", "H -1.046 2.533 -0.886", "H 0.684 3.676 2.343", "H 2.818 3.113 1.434", "H 1.215 4.292 0.098", "H -1.895 0.712 2.602", "H -1.617 -1.207 1.213", "H -0.090 -0.799 3.003", "H 1.604 -2.906 1.713", "H 3.505 1.030 0.804", "H -1.194 -1.292 -3.202", "H -0.371 -0.446 -1.981", "H -2.028 -0.700 -1.852", "H 0.287 -3.128 -0.138", "H -0.943 -2.017 -1.689", "H 1.689 -1.580 0.903", "H -0.149 -4.162 -1.217", "H -2.520 0.996 -0.637", "H -3.803 0.913 -1.520"], "saddle 2": ["O 0.953 -0.962 -1.529", "Si 0.817 0.595 -0.781", "O -0.809 0.764 -1.295", "Si 2.278 1.842 -2.152", "Si 0.425 2.333 0.939", "O 1.616 0.094 0.684", "O 2.569 -1.186 0.592", "N -2.160 -1.679 1.169", "O -1.067 -2.755 -1.216", "O 0.147 -1.097 2.721", "O -3.092 0.830 0.202", "H 1.715 -1.440 -1.154", "H -1.071 0.150 -2.001", "H 2.198 3.312 -1.907", "H 3.703 1.455 -1.925", "H 2.007 1.637 -3.606", "H -0.395 3.433 0.333", "H -0.318 1.933 2.172", "H 1.679 2.997 1.405", "H 0.641 -1.896 2.960", "H 3.430 -0.732 0.607", "H -2.598 -0.764 0.929", "H -1.342 -1.514 1.798", "H -2.843 -2.283 1.636", "H -0.340 -2.099 -1.381", "H -1.825 -2.132 0.288", "H 0.694 -0.659 2.029", "H -1.648 -2.689 -1.989", "H -2.264 0.923 -0.331", "H -3.100 1.590 0.803"], "the products' complex": ["O -1.161 0.136 -1.874", "Si -0.591 1.004 -0.584", "O 0.850 0.511 -0.085", "Si -0.605 3.250 -1.263", "Si -2.011 0.824 2.237", "O -1.723 0.854 0.624", "O -0.982 -2.914 1.051", "N 1.954 -1.441 -1.539", "O 1.040 -1.286 1.835", "O 2.838 2.255 0.230", "O -0.679 -2.561 -1.613", "H -1.816 -2.544 1.379", "H -1.065 -0.848 -1.838", "H -0.249 4.142 -0.124", "H -1.944 3.681 -1.757", "H 0.375 3.511 -2.354", "H -0.793 1.189 3.003", "H -2.449 -0.535 2.641", "H -3.090 1.792 2.554", "H 1.138 -2.058 -1.715", "H -0.276 -2.315 1.412", "H 1.594 -0.604 -0.970", "H 2.352 -1.128 -2.430", "H 2.670 -1.952 -1.014", "H 0.972 -0.545 1.159", "H 0.977 -0.860 2.702", "H 2.592 2.826 0.972", "H 2.075 1.617 0.136", "H -0.854 -2.758 -0.653", "H -1.140 -3.244 -2.121"]}, "run_times": ["search by a learned potential (OrbMol-v2) plus a model of solvation (30 atoms): 637 s on 32 vCPUs (AMD EPYC).", "convergence of saddles, with the descents to their ends, by B3LYP-D4 in C-PCM water, in PySCF, 3 runs (30 atoms): 723 to 1,359 s each on 8 vCPUs (AMD EPYC).", "relaxation of the lowest candidates by B3LYP-D4 in C-PCM water, in PySCF, 3 runs (30 atoms): 622 to 1,277 s each on 8 vCPUs (AMD EPYC).", "vibrations by B3LYP-D4 in C-PCM water, in PySCF, 5 runs (30 atoms): 604 to 1,009 s each on 32 vCPUs (AMD EPYC, Intel Xeon).", "def2-TZVPD single points in PySCF, in four functionals in SMD water, and in ωB97M-V also in C-PCM and a vacuum, 12 runs (3 to 30 atoms): 18 to 1,841 s each on 4 vCPUs (AMD EPYC, Intel Xeon).", "search by a learned potential (OrbMol-v2) plus a model of solvation, 3 runs (13 to 17 atoms): 25 to 508 s each on 16 vCPUs (AMD EPYC).", "relaxation of the lowest candidates by B3LYP-D4 in C-PCM water, in PySCF, 5 runs (3 to 17 atoms): 17 to 174 s each on 4 vCPUs (AMD EPYC).", "vibrations by B3LYP-D4 in C-PCM water, in PySCF, 3 runs (3 to 13 atoms): 7 to 368 s each on 4 vCPUs (AMD EPYC).", "vibrations by B3LYP-D4 in C-PCM water, in PySCF, 2 runs (14 to 17 atoms): 86 to 131 s each on 16 vCPUs (AMD EPYC, Intel Xeon).", "search by a learned potential (OrbMol-v2) plus a model of solvation, 2 runs (3 to 4 atoms): 10 to 60 s each on 4 vCPUs (AMD EPYC)."]}